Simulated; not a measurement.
{"formula": "BaCaMgSbAs", "space_group": "Cmc2_1", "property": "orbital make-up of the electronic states", "method": {"name": "r²SCAN+rVV10, with Löwdin's projections of the states", "program": "our DFT code", "known_error": "In our tests on 61 crystals, our DFT code and VASP agreed within 0.05 eV on a centre and 1 point on a share nine times in ten, but another choice of orbitals often changes a share by 10 to 60% of itself, and typically moves a centre by 0.1 eV, or by 0.3 for an early metal's d and 0.7 for a metal's p."}, "notes": ["Our DFT code projects the states on free atoms' orbitals, made orthogonal by Löwdin's method, and our own script averages over energy, so counts and shares are approximate.", "A shell's centre is the mean energy of the middle 80% of its filled states, over all its element's atoms, and its marks are the means around their 10% and 90% points. Its count includes its share of the bonds, so a formally empty shell has one too.", "Energies are from the valence-band top, and states are counted down to −17 eV. A shell may have gaps between its marks, so its centre is a mean and needn't be a level. Weight in a distant band can pull a mark far out, and the centre too.", "The shares of the highest filled and the lowest empty state are means over any states that are degenerate with them. Those within 0.3 eV can differ, since a flatter band nearby can outweigh that state.", "The rest of the states lies in shells that aren't named, such as most elements' outer s, or in no orbital, as between the atoms. Most metals' empty p shells aren't projected on, so their neighbours' counts and shares take in part of that weight.", "The empty d shells of Ba and Ca are projected on for the shares, and not for the counts.", "The d shells of Ba and Ca are wide enough to take in part of the neighbours' states, so their weight in the filled states can be too high.", "These states are calculated without spin–orbit coupling, which would split Ba 5p and Sb 5p.", "The remaining notes are on the crystal's structure and ground state.", "Without spin–orbit coupling, a narrow gap in r²SCAN+rVV10 of a compound of Sb, Te, Hg or Tl can be too wide as well as too narrow."], "values": {"filled_shells": {"Ba 5p": {"electrons_per_atom": 6.0, "centre_eV": -13.51, "lower_mark_eV": -13.6, "upper_mark_eV": -13.3}, "Sb 5s": {"electrons_per_atom": 1.8, "centre_eV": -8.51, "lower_mark_eV": -8.7, "upper_mark_eV": -7.4}, "Sb 5p": {"electrons_per_atom": 5.0, "centre_eV": -1.54, "lower_mark_eV": -3.0, "upper_mark_eV": -0.7}, "As 4s": {"electrons_per_atom": 1.8, "centre_eV": -9.87, "lower_mark_eV": -10.2, "upper_mark_eV": -8.6}, "As 4p": {"electrons_per_atom": 5.0, "centre_eV": -1.74, "lower_mark_eV": -3.3, "upper_mark_eV": -0.8}}, "shares_within_0.3_eV_of_the_valence_band_top_percent": {"As 4p": 48, "Sb 5p": 37, "Ca 3d": 6, "Ba 5d": 5, "the rest": 3}, "shares_within_0.3_eV_of_the_conduction_band_bottom_percent": {"Ba 5d": 59, "Ca 3d": 23, "As 4p": 2, "Sb 5p": 2, "the rest": 14}, "shares_of_the_highest_filled_state_percent": {"As 4p": 56, "Sb 5p": 34, "Ca 3d": 6, "Ba 5d": 1, "the rest": 3}, "shares_of_the_lowest_empty_state_percent": {"Ba 5d": 53, "Ca 3d": 30, "As 4p": 1, "the rest": 15}}, "structure": {"cell": {"a": 4.596, "b": 18.399, "c": 7.204}, "sites": [["Ba", "4a", 0, 0.1913, 0], ["Ca", "4a", 0, 0.0203, 0.2775], ["Mg", "4a", 0, 0.4113, 0.117], ["Sb", "4a", 0, 0.1648, 0.511], ["As", "4a", 0, 0.4478, 0.4893]], "relaxed_in": "r²SCAN+rVV10", "starting_structure": "a calculated one from the Open Quantum Materials Database"}, "ground_state": {"method": "r²SCAN+rVV10", "program": "our DFT code", "energy_above_hull_meV_per_atom": 8, "magnetic_order": "none"}, "notes_on_the_results": {"notes": ["The highest energy at which Ba 5p holds most of the states is −13.33 eV, and the next band begins 2.95 eV above that."]}, "run_times": {"this_property": ["Our DFT code, r²SCAN+rVV10 single point with density of states, 2 runs (10 atoms, 196 k-points, 1,352-point k-mesh for the density of states): 75 to 80 s each on 16 vCPUs (AMD EPYC).", "Of these, the runs added for the analysis of the shells (methods run: r²SCAN+rVV10) used 21 vCPU-minutes.", "Of these, the runs added for the analysis of the band edges (methods run: r²SCAN+rVV10) used 20 vCPU-minutes.", "A calculation may also rest on runs that weren't added for it."]}}